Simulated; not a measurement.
{"formula": "CsCuInCl6", "space_group": "C2", "property": "magnetic ordering temperature, exchange couplings and magnons", "method": {"name": "r²SCAN+U+rVV10 (U = 3 eV on Cu) fit to collinear orders' energies, with a classical Monte Carlo", "program": "The DFT code and UppASD 6.0.2", "known_error": "Our tests had too few crystals with such spins to give its error."}, "notes": ["These values belong to the calculated collinear order, which may well not be the real one, and another order would have others.", "The couplings are from the energies of collinear orders, with the relaxed crystal held. 12 runs were made, in cells of up to 36 atoms. The k-meshes have 15 to 24 points.", "The Curie–Weiss temperature is much rougher than an ordering temperature, and can have the wrong sign where couplings compete.", "With the same couplings, quantum spins S would have mean-field and Curie–Weiss temperatures (S + 1)/S times as large as these classical ones.", "With a U the couplings and magnons may still be too strong. Classical spins order too low, which can hide that in the temperature.", "The remaining notes are on the crystal's structure and ground state.", "In our tests on five chlorides and bromides, the gap in r²SCAN with a U was up to 1.5 eV too narrow.", "r²SCAN+U+rVV10 can choose the wrong magnetic order, or give one to a crystal that really has none."], "caution": "Some of these results are doubtful; see the notes after them.", "values": {"curie_temperature_K": null}, "structure": {"cell": {"a": 6.701, "b": 10.629, "c": 7.786, "beta": 94.84}, "sites": [["Cs", "2a", 0, 0, 0], ["Cu", "2b", 0, 0.7, 0.5], ["In", "2b", 0, 0.3547, 0.5], ["Cl", "4c", 0.1296, 0.5444, 0.681], ["Cl", "4c", 0.1805, 0.2165, 0.7123], ["Cl", "4c", 0.1812, 0.8505, 0.6608]], "relaxed_in": "r²SCAN+U+rVV10 (U = 3 eV on Cu)", "starting_structure": "a calculated one from the Alexandria database"}, "ground_state": {"method": "r²SCAN+U+rVV10", "program": "dft", "energy_above_hull_meV_per_atom": 51, "magnetic_order": "ferromagnetic", "kind_of_order_is_decided_in_this_method": false}, "notes_on_the_results": {"notes": ["The fit is too poor for any of the figures below to be given as a value. Such a misfit comes from couplings of more than two spins, from orbitals that are filled differently in different orders, or from longer couplings than could be fitted.", "They are fitted to E = −Σ J e·e over pairs of unit vectors, so a positive J favours parallel spins. There are 3 couplings, out to 7.8 Å, which take in those of longer bonds. Of the couplings, 2 are too small to tell from none, and taken as none. The fit misses the energies by 0.07 meV per spin, where those energies span 0.22 meV per spin. The spins are Cu 1.0 μB, by the orders' net moments.", "The chief couplings in meV, each with the first atom's number of such neighbours: Cu–Cu +0.03 (4 at 6.28 Å).", "All of one atom's couplings add up to: Cu +0.10 meV.", "In the model this order is stable against every small turn, so no spiral, canting or other order lies lower.", "In a classical Monte Carlo (UppASD) it orders at 0.17 K, against 0.40 K in mean field. In one direction its order has next to no stiffness, since its layers or chains are hardly coupled or since couplings cancel, and a lone layer or chain of such spins never quite orders. So the Monte Carlo's figure is only an estimate: the temperature at which the order spreads across the finite sample that was simulated, or across one of its layers. Whether and where the real crystal orders would depend on its anisotropy and on quantum fluctuations, which are left out. The Curie–Weiss temperature is +0.40 K for these classical spins.", "Magnons, by UppASD's linear spin-wave theory without anisotropy: their band is 0.42 meV wide, and some spins twist almost freely, at least in one direction, so no stiffness is given for the long waves.", "The remaining notes are on the crystal's structure and ground state.", "The magnetic order is undecided, since the lowest states are too close to rank with confidence."]}, "run_times": {"this_property": ["r²SCAN+U+rVV10 single point, 12 runs (spin-polarised): from 6 s (18 atoms, 16 k-points) to 37 s (36 atoms, 15 k-points) on 16 vCPUs, summing to 3.6 min.", "UppASD, classical Heisenberg Monte Carlo temperature scan with the model's ground state and spin waves (1 spin and 2 couplings per cell, supercells of some thousands of spins): 29 s on 16 vCPUs (Intel Xeon).", "Together these used 66 vCPU-minutes."]}}